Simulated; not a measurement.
{"formula": "Na4PbGe2S6", "space_group": "C2", "property": "refractive index and optical absorption", "method": {"name": "r²SCAN by independent particles, moved to HSE06's gap, without excitons, local fields, phonons or spin–orbit coupling", "program": "dft", "known_error": "In our tests on 54 crystals with direct gaps over 1.2 eV, it missed the refractive index measured below the gap by 3% on average, while Abbe numbers were about a quarter too high, and absorption near the edge was often only half the measured."}, "notes": ["If p, d or f levels of Pb form a band edge, spin–orbit coupling mixes them, which can shrink the spread between polarisations.", "The onsets share the error of HSE06's gap. In our tests on 56 compounds of Tl, Pb or Bi, HSE06 without spin–orbit coupling missed the measured gap by 0.5 eV on average, and was usually too wide.", "Coordinates of k are in the reciprocal axes of the conventional cell.", "The remaining notes are on the crystal's structure and ground state.", "The gap in r²SCAN is typically 20 to 30% too narrow, by our tests.", "With spin–orbit coupling a gap in r²SCAN is usually too narrow, so it needn't be nearer the real one than the gap without."], "caution": "Some of these results are doubtful; see the notes after them.", "values": {"refractive_index_at_long_wavelengths": 2.3, "electronic_permittivity": 5.29, "refractive_index_at_589_nm": 2.44, "refractive_index_at_589_nm_by_polarisation": {"perpendicular to the ab plane": 2.4, "along b": 2.46, "along a": 2.46}, "birefringence_at_long_wavelengths": 0.074, "birefringence_at_589_nm": 0.062, "abbe_number": 11, "onset_of_direct_absorption_at_1_per_μm_eV": 2.89, "onset_above_band_gap_eV": 0.09, "onset_of_direct_absorption_at_10_per_μm_eV": 3.49, "direct_absorption_at_589_nm_per_μm": 0, "efficiency_of_an_ideal_solar_cell_0.5_μm_thick_by_direct_absorption_percent": 5.6}, "structure": {"cell": {"a": 6.838, "b": 11.801, "c": 7.715, "beta": 107.12}, "sites": [["Na", "2a", 0, 0, 0], ["Na", "2a", 0, 0.3213, 0], ["Na", "2a", 0, 0.6449, 0], ["Na", "2b", 0, 0.4883, 0.5], ["Pb", "2b", 0, 0.1572, 0.5], ["Ge", "4c", 0.0524, 0.8223, 0.6629], ["S", "4c", 0.2265, 0.8229, 0.2455], ["S", "4c", 0.2403, 0.9774, 0.7535], ["S", "4c", 0.2375, 0.6659, 0.7523]], "relaxed_in": "r²SCAN", "starting_structure": "a calculated one from the Materials Project"}, "ground_state": {"method": "r²SCAN", "program": "dft", "energy_above_hull_meV_per_atom": 0, "magnetic_order": "none"}, "notes_on_the_results": {"notes": ["Every transition is moved up by 0.45 eV, which makes the least direct gap 2.80 eV, as in HSE06. That is also its band gap.", "The transition across r²SCAN's least direct gap, at the zone-boundary point k = (0, 0, 0.5), is allowed: its Kane energy 2|p|²/m is 1.27 eV, as a mean over polarisations.", "Some polarisation reaches 1 per μm at 2.82 eV, and at 3.37 eV all of them do, a spread of 0.55 eV. The first polarisation lies nearly perpendicular to the ab plane and the last along b, 90° apart.", "Up to 10 eV, the mean ε₂, smoothed by 0.1 eV, has peaks of 2.1 at 3.6 eV, 9.5 at 5.6 eV, 7.4 at 6.6 eV and 7.1 at 8.4 eV.", "Sunlight (AM1.5G) offers 3.1 mA/cm² above the band gap of 2.80 eV, of which a film 500 nm thick on a mirror, with no reflection at its front, absorbs 2.4. With only the radiative loss of a perfect absorber with that gap, a film's efficiency would be 5.6%.", "Spin–orbit coupling, which is left out, narrows the least direct gap by 0.16 eV, and may move the onsets by as much. The Abbe number would be lower, with the edge so near to blue light. A solar cell's efficiency could be far from this one."]}, "run_times": {"this_property": ["HSE06 single point with band energies (13 atoms, 36 k-points, bands at 4 k-points): 14 s on 16 vCPUs (AMD EPYC).", "r²SCAN single point with independent-particle optics (13 atoms, 63 k-points, 113 bands, k·p interpolation between the k-points): 1.8 min on 4 vCPUs (Intel Xeon).", "r²SCAN single point with independent-particle optics (13 atoms, 63 k-points, 1 k-point for the optics, 23 empty bands): 45 s on 4 vCPUs (Intel Xeon).", "Together these used 14 vCPU-minutes."]}}